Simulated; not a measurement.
{"material": "amorphous SiO₂/largely crystalline HfO₂ with an oxide layer of 75% In and 25% V", "family": "dipole layers between amorphous silica and largely crystalline hafnia", "design": {"dopant": "In", "codopant": "V", "share": 25}, "added_cations_1e14_per_cm2": {"In": 5.44, "V": 1.81}, "method": "Learned potentials made this structure. NEP89 quenched the two films, and PET-MAD relaxed them, and then, with every mass set to 25 u, melted the middle of the stack at 5000 K, held it at 3200 K for 4.5 ps, cooled it to 1400 K in 9 ps and then to 100 K, and relaxed it. r²SCAN at 500 eV (PAW, Γ point, dipole correction) then relaxed it for up to 12 steps, towards 0.12 eV/Å. Atoms tagged 0 stayed where the potentials put them, and those tagged 2 moved as one body. The undoped stacks' and crystalline oxides' values were calculated beforehand in the DFT code, with the same PAW files. A threshold shift is the vacuum step of a blank, which is the same stack with a layer of HfO₂, less this stack's.", "check_against_measurements": "This method missed its check: for six elements, differences between mean shifts were 0.32 V off, where 0.25 was allowed and predicting no change gives 0.44. That supports a large change's direction, and not its size. The other quantities are unchecked. No measured shift was compared for In. No measured shift was compared for V.", "limits": "There is no silicon channel, gate metal or fixed charge, and the layer was put at the interface by hand. The potentials have no explicit long-range electrostatics. PET-MAD's energies favour large dipoles more than r²SCAN's do, so it probably exaggerates differences between layers. The slab's free faces can set its gap. The melt's height is fixed by an assumed volume for each oxide, which the added thickness mostly repeats.", "note": "This is one small glass. Its step scatters from glass to glass by 0.6 to 1.2 V, depending on the layer, so only the mean of many is a prediction. A state's shares are as the DFT code divides it among the atoms, and another division would give other shares.", "zero_of_the_shifts": "The blank only adds HfO₂ to HfO₂, which should shift nothing, yet its vacuum step lies 0.26 ± 0.05 V from that of the stack with no layer, for an unknown cause. So the zero of these shifts is unsure by about that much, and those from the blank were mostly more negative than the measured ones. This layer's mean shift is negative from the blank and positive from the stack with no layer, so the calculation doesn't show which way it moves a threshold.", "threshold_shift_of_all_cells_V": {"mean": -0.093, "standard_error": 0.066, "cells": 123, "mean_from_the_stack_with_no_layer": 0.174}, "r2SCAN": {"vacuum_step_hafnia_less_silica_eV": -1.775, "slab_gap_eV": 2.03, "highest_filled_state_shares": {"Si": 0.01, "O": 0.94, "Hf": 0.04, "In": 0.01, "V": 0.0}, "lowest_empty_state_shares": {"Si": 0.0, "O": 0.26, "Hf": 0.02, "In": 0.02, "V": 0.7}, "threshold_shift_V": -0.02, "largest_force_left_eV_per_angstrom": 0.732, "dopants": {"In": {"effective_coordination_number": 4.63, "oxygen_bond_angstrom": 2.146, "share_of_its_oxygens_on_Si": 0.35, "share_of_its_oxygens_on_Hf": 0.74}, "V": {"effective_coordination_number": 4.12, "oxygen_bond_angstrom": 1.752, "share_of_its_oxygens_on_Si": 0.0, "share_of_its_oxygens_on_Hf": 0.89}}, "Si_O_Si_bridges": 42, "oxygens_on_one_Si": 12, "O_O_bonds": 0}, "structure_from_the_learned_potentials": {"cell_angstrom": [10.5, 10.5, 29.0], "elements": "Si O O Si O O Si O O O O O O O O O O O Si Si O Si O O O O Si Si O O Si O O Si Si O Si O Si Si O O O O Si Si O O O O O O O Si Si O O O Si Si Si O O Si O O O Si O O O Si O O O O Hf O O O O Hf O O O O Hf O O O O O O Hf O Hf O O Hf O O O O Hf Hf Hf Hf Hf O Hf Hf Hf Hf O Hf Hf Hf O Hf O O O O Hf O Hf O O O O O O O O O O Hf O O Hf O Hf O O In O O O O O O O V O O O In In O In In V In O O O", "tags": "0010011010001101100100001001101110110010011110000110110111001001011101011112112111121122221212222122122211212111212211221112211122121222112221121111111111111111111111", "positions_angstrom": [[9.808, 4.388, 6.048], [6.827, 3.411, 7.842], [9.731, 6.576, 11.998], [0.954, 9.727, 6.496], [6.502, 7.398, 5.5], [4.973, 6.787, 9.947], [2.92, 4.418, 9.044], [2.878, 5.903, 8.404], [8.65, 7.486, 9.811], [0.759, 0.532, 5.51], [5.803, 4.938, 6.052], [9.678, 7.114, 7.504], [4.819, 5.401, 12.261], [4.246, 1.245, 11.622], [9.866, 4.404, 7.663], [3.041, 8.301, 9.307], [9.376, 1.6, 11.985], [4.779, 7.23, 7.337], [6.358, 0.833, 6.484], [8.597, 0.252, 11.208], [8.28, 4.0, 5.654], [10.03, 7.358, 5.94], [0.396, 3.266, 5.555], [7.738, 0.859, 7.382], [6.317, 4.638, 10.146], [0.888, 8.255, 5.814], [6.811, 3.658, 6.246], [10.07, 7.036, 10.484], [2.6, 9.757, 11.345], [4.859, 0.7, 7.2], [0.126, 4.272, 9.05], [2.511, 7.109, 11.778], [6.062, 8.41, 15.012], [3.263, 0.778, 7.634], [5.841, 3.484, 9.125], [2.829, 4.361, 10.655], [3.914, 7.117, 8.68], [10.159, 9.804, 7.518], [5.842, 1.592, 11.502], [6.037, 6.415, 6.695], [4.265, 3.652, 8.661], [7.701, 10.479, 14.345], [6.0, 2.144, 9.982], [1.569, 3.729, 8.575], [5.793, 5.878, 11.034], [0.844, 1.93, 6.36], [7.196, 6.24, 7.854], [6.655, 10.052, 5.502], [10.175, 5.834, 5.374], [1.518, 1.565, 11.138], [0.183, 5.719, 9.765], [2.39, 1.992, 6.923], [0.643, 8.22, 10.372], [2.903, 0.755, 10.832], [7.415, 8.677, 5.897], [9.084, 9.44, 11.94], [10.092, 3.238, 10.176], [3.188, 0.877, 9.242], [9.21, 0.554, 8.029], [8.287, 7.394, 8.272], [0.232, 2.493, 11.466], [6.299, 2.237, 5.639], [8.869, 8.301, 5.252], [2.221, 8.321, 10.739], [10.222, 1.77, 7.56], [8.403, 7.019, 14.187], [6.995, 0.43, 11.49], [6.261, 10.002, 14.959], [7.6, 8.695, 7.539], [9.007, 0.408, 9.638], [2.43, 9.941, 7.164], [8.368, 6.158, 12.766], [2.403, 7.94, 19.282], [5.392, 2.855, 19.332], [9.589, 5.588, 20.09], [6.143, 9.232, 23.736], [7.951, 6.432, 19.186], [7.297, 3.244, 15.299], [2.644, 9.235, 23.738], [6.121, 6.152, 20.028], [7.457, 4.307, 18.648], [1.439, 3.031, 14.496], [9.987, 7.858, 18.919], [4.389, 6.83, 21.734], [1.293, 2.994, 16.688], [10.064, 2.893, 19.31], [4.387, 2.832, 23.31], [9.641, 6.793, 23.695], [0.891, 9.554, 21.925], [2.641, 3.98, 23.748], [7.881, 0.769, 18.483], [6.138, 1.539, 23.681], [4.567, 5.836, 17.791], [2.641, 0.169, 22.205], [0.883, 1.584, 21.725], [6.143, 0.17, 22.208], [4.387, 1.579, 21.724], [9.906, 0.23, 20.121], [9.642, 0.174, 22.211], [9.643, 9.237, 23.743], [7.541, 8.608, 18.786], [4.392, 9.552, 21.919], [7.891, 1.583, 21.729], [4.393, 8.086, 23.315], [0.807, 0.09, 15.704], [9.351, 9.705, 18.43], [0.888, 2.832, 23.315], [2.85, 5.236, 12.325], [6.136, 3.98, 23.738], [0.89, 1.582, 19.62], [6.234, 10.085, 18.482], [4.076, 0.936, 15.956], [7.894, 8.086, 23.315], [4.745, 8.506, 18.305], [6.139, 5.42, 22.214], [2.64, 5.421, 22.22], [7.98, 5.207, 15.456], [0.763, 3.529, 12.606], [0.892, 8.088, 23.32], [9.639, 1.541, 23.686], [4.666, 2.846, 16.192], [2.424, 1.351, 14.868], [2.794, 2.65, 19.632], [9.641, 5.423, 22.221], [7.894, 6.832, 21.733], [0.85, 6.564, 19.606], [9.583, 9.801, 16.47], [4.216, 0.754, 18.163], [7.892, 4.306, 21.928], [7.895, 9.555, 21.922], [2.687, 5.579, 20.139], [2.641, 6.793, 23.691], [9.384, 4.461, 16.662], [2.637, 1.538, 23.676], [0.89, 4.307, 21.933], [6.144, 6.79, 23.686], [2.82, 9.653, 18.404], [7.574, 6.469, 17.149], [4.386, 4.303, 21.923], [7.889, 2.834, 23.315], [9.638, 3.983, 23.747], [4.205, 6.758, 19.556], [2.692, 0.224, 20.128], [0.887, 6.834, 21.737], [5.636, 7.203, 16.578], [1.168, 5.63, 17.868], [6.302, 2.544, 12.758], [5.044, 0.36, 14.309], [5.921, 5.346, 15.457], [7.085, 6.483, 11.817], [2.758, 9.846, 16.4], [0.97, 0.17, 18.057], [4.215, 1.762, 19.795], [8.363, 4.686, 13.436], [6.018, 0.03, 16.505], [5.738, 0.375, 20.18], [8.32, 2.06, 13.97], [9.179, 8.976, 13.962], [0.625, 9.309, 14.32], [5.696, 4.075, 17.532], [8.074, 2.553, 19.608], [0.581, 4.539, 16.713], [5.318, 3.657, 14.272], [10.305, 1.735, 14.709], [3.24, 3.93, 13.843], [0.975, 4.977, 15.109]]}, "structure_after_r2SCAN": {"cell_angstrom": [10.5, 10.5, 29.0], "elements": "Si O O Si O O Si O O O O O O O O O O O Si Si O Si O O O O Si Si O O Si O O Si Si O Si O Si Si O O O O Si Si O O O O O O O Si Si O O O Si Si Si O O Si O O O Si O O O Si O O O O Hf O O O O Hf O O O O Hf O O O O O O Hf O Hf O O Hf O O O O Hf Hf Hf Hf Hf O Hf Hf Hf Hf O Hf Hf Hf O Hf O O O O Hf O Hf O O O O O O O O O O Hf O O Hf O Hf O O In O O O O O O O V O O O In In O In In V In O O O", "tags": "0010011010001101100100001001101110110010011110000110110111001001011101011112112111121122221212222122122211212111212211221112211122121222112221121111111111111111111111", "positions_angstrom": [[9.808, 4.388, 6.048], [6.827, 3.411, 7.842], [9.707, 6.57, 11.984], [0.954, 9.727, 6.496], [6.502, 7.398, 5.5], [4.96, 6.786, 9.944], [2.924, 4.438, 9.093], [2.878, 5.903, 8.404], [8.655, 7.489, 9.805], [0.759, 0.532, 5.51], [5.803, 4.938, 6.052], [9.678, 7.114, 7.504], [4.774, 5.466, 12.32], [4.21, 1.365, 11.543], [9.866, 4.404, 7.663], [3.061, 8.332, 9.285], [9.309, 1.56, 11.931], [4.779, 7.23, 7.337], [6.358, 0.833, 6.484], [8.529, 0.203, 11.168], [8.28, 4.0, 5.654], [10.03, 7.358, 5.94], [0.396, 3.266, 5.555], [7.738, 0.859, 7.382], [6.244, 4.604, 10.2], [0.888, 8.255, 5.814], [6.811, 3.658, 6.246], [10.071, 7.046, 10.479], [2.573, 9.84, 11.306], [4.859, 0.7, 7.2], [0.116, 4.277, 9.048], [2.578, 7.232, 11.761], [5.871, 8.468, 14.424], [3.263, 0.778, 7.634], [5.834, 3.481, 9.115], [2.806, 4.517, 10.697], [3.914, 7.117, 8.68], [10.159, 9.804, 7.518], [5.828, 1.577, 11.409], [6.037, 6.415, 6.695], [4.265, 3.652, 8.661], [7.638, 10.564, 14.132], [6.023, 2.103, 9.895], [1.573, 3.715, 8.648], [5.738, 5.884, 11.049], [0.844, 1.93, 6.36], [7.196, 6.24, 7.854], [6.655, 10.052, 5.502], [10.175, 5.834, 5.374], [1.468, 1.634, 11.109], [0.177, 5.717, 9.775], [2.39, 1.992, 6.923], [0.65, 8.224, 10.355], [2.861, 0.836, 10.8], [7.415, 8.677, 5.897], [9.005, 9.386, 11.887], [9.987, 3.22, 10.103], [3.158, 0.916, 9.224], [9.21, 0.554, 8.029], [8.287, 7.394, 8.272], [0.121, 2.49, 11.391], [6.299, 2.237, 5.639], [8.869, 8.301, 5.252], [2.228, 8.394, 10.702], [10.222, 1.77, 7.56], [8.316, 7.05, 14.123], [6.915, 0.358, 11.404], [6.153, 10.046, 14.53], [7.6, 8.695, 7.539], [8.993, 0.386, 9.624], [2.43, 9.941, 7.164], [8.321, 6.182, 12.722], [2.329, 8.214, 19.129], [5.451, 3.044, 18.914], [9.486, 5.845, 19.59], [5.999, 9.494, 23.274], [7.792, 6.694, 18.79], [7.344, 3.303, 15.298], [2.501, 9.497, 23.276], [5.987, 6.23, 19.577], [7.459, 4.591, 17.836], [1.414, 3.15, 14.302], [9.994, 8.139, 18.469], [4.246, 7.092, 21.272], [1.501, 3.862, 16.25], [9.919, 3.1, 18.776], [4.244, 3.094, 22.848], [9.497, 7.055, 23.233], [0.748, 9.816, 21.463], [2.498, 4.242, 23.286], [7.736, 0.943, 17.951], [5.995, 1.801, 23.219], [4.384, 6.044, 17.346], [2.498, 0.431, 21.743], [0.74, 1.846, 21.263], [6.0, 0.432, 21.746], [4.244, 1.841, 21.262], [9.785, 0.498, 19.659], [9.499, 0.436, 21.749], [9.499, 9.499, 23.281], [7.489, 8.814, 18.547], [4.249, 9.814, 21.457], [7.748, 1.845, 21.267], [4.249, 8.348, 22.853], [0.802, 0.114, 15.37], [9.255, 9.914, 18.015], [0.745, 3.094, 22.853], [2.719, 5.376, 12.41], [5.992, 4.242, 23.276], [0.763, 1.829, 19.169], [6.134, 10.206, 18.107], [4.034, 1.016, 15.584], [7.75, 8.348, 22.853], [4.62, 8.676, 17.994], [5.996, 5.682, 21.752], [2.496, 5.683, 21.758], [7.925, 5.261, 15.435], [0.548, 3.57, 12.524], [0.748, 8.35, 22.858], [9.496, 1.803, 23.224], [4.614, 2.9, 15.822], [2.304, 1.444, 14.67], [2.769, 2.886, 19.064], [9.498, 5.685, 21.759], [7.751, 7.094, 21.271], [0.766, 6.802, 19.124], [9.502, 9.8, 16.061], [4.149, 0.917, 17.758], [7.748, 4.568, 21.466], [7.752, 9.817, 21.46], [2.526, 5.745, 19.647], [2.498, 7.055, 23.229], [9.85, 5.37, 16.053], [2.494, 1.8, 23.214], [0.747, 4.569, 21.471], [6.001, 7.052, 23.224], [2.736, 9.824, 18.073], [7.391, 6.857, 16.792], [4.243, 4.565, 21.461], [7.746, 3.096, 22.853], [9.495, 4.245, 23.285], [4.062, 6.944, 19.122], [2.569, 0.534, 19.687], [0.744, 7.096, 21.275], [5.46, 7.342, 16.049], [1.501, 6.533, 17.161], [6.381, 2.562, 12.607], [4.987, 0.49, 13.926], [5.833, 5.414, 15.17], [7.052, 6.508, 11.765], [2.721, 9.888, 16.074], [0.875, 0.397, 17.624], [4.157, 1.992, 19.335], [8.28, 4.714, 13.404], [5.85, -0.093, 16.118], [5.605, 0.595, 19.738], [8.288, 2.152, 13.876], [9.114, 8.982, 13.918], [0.622, 9.335, 14.0], [5.471, 4.267, 17.119], [7.91, 2.796, 18.942], [1.03, 5.468, 15.932], [5.315, 3.782, 13.916], [10.279, 1.867, 14.668], [3.243, 3.688, 13.513], [1.539, 5.52, 14.242]]}, "run_times": ["melt and quench of 2 cells with the learned potential PET-MAD, 64 runs (166 atoms): 2,128 to 5,548 s each on 4 vCPUs (AMD EPYC, Intel Xeon).", "r²SCAN relaxation, 127 runs (166 atoms): 118 to 1,987 s each on 16 vCPUs (AMD EPYC, Intel Xeon).", "HSE06 single point, 4 runs (166 atoms): 522 to 996 s each on 16 vCPUs (AMD EPYC, Intel Xeon)."]}